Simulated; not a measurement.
{"formula": "Ba3H5Br", "space_group": "Cmcm", "property": "effective masses", "method": {"name": "r²SCAN without spin–orbit coupling or phonons, as the bare bands' conductivity masses, averaged over each edge's carriers at 300 K", "program": "The DFT code and BoltzTraP2 26.3.1", "known_error": "In our tests against HSE06 with spin–orbit coupling, r²SCAN's mean masses were 8% off for the electrons of 12 semiconductors and 13% off for the holes of nine, which were mostly too light."}, "notes": ["A carrier's mass is the harmonic mean over directions.", "The distance to the next band is the least at one k-point, among the states within 0.1 eV of the edge.", "Coordinates of k are in the reciprocal axes of the conventional cell.", "The remaining notes are on the crystal's structure and ground state.", "The gap in r²SCAN is typically 20 to 30% too narrow, by our tests."], "structure": {"cell": {"a": 4.29, "b": 14.1, "c": 12.536}, "sites": [["Ba", "4c", 0, 0.0958, 0.25], ["Ba", "8f", 0, 0.377, 0.0434], ["H", "4a", 0, 0, 0], ["H", "8f", 0, 0.192, 0.0637], ["H", "8f", 0, 0.4569, 0.6434], ["Br", "4c", 0, 0.8244, 0.25]], "relaxed_in": "r²SCAN", "starting_structure": "a calculated one from the Alexandria database"}, "values": {"electron_mass_mₑ": 0.63, "electron_masses_by_direction_mₑ": {"along c": 0.57, "along a": 0.62, "along b": 0.71}, "electron_density_of_states_mass_mₑ": 0.99, "effective_density_of_conduction_states_at_300_K_per_cm3": 2.5e+19, "conduction_bottom_at": "near k = (0.31, 0.02, 0.01)", "distance_to_the_next_conduction_band_eV": 0.19, "hole_mass_mₑ": 1.1, "hole_masses_by_direction_mₑ": {"along a": 0.64, "along c": 0.98, "along b": 4.9}, "hole_density_of_states_mass_mₑ": 1.3, "effective_density_of_valence_states_at_300_K_per_cm3": 3.9e+19, "valence_top_at": "zone-boundary point k = (0, 1, 0)", "distance_to_the_next_valence_band_eV": 0.12}, "ground_state": {"method": "r²SCAN", "program": "dft", "energy_above_hull_meV_per_atom": 23, "magnetic_order": "none"}, "run_times": {"this_property": ["r²SCAN single point with band energies, 5 runs (18 atoms, 24 k-points): from 7 s (bands at 40 k-points) to 24 s (bands at 252 k-points) on 16 vCPUs (Intel Xeon), summing to 78 s.", "r²SCAN single point with band energies, 2 runs (18 atoms, 24 k-points): 9 s (bands at 1 k-point) and 13 s (bands at 14 k-points) on 4 vCPUs (Intel Xeon).", "BoltzTraP2, band interpolation and Boltzmann transport (18 atoms, 5 bands, 510 irreducible k-points): 19 s on 4 vCPUs (AMD EPYC).", "Together these used 24 vCPU-minutes."]}}